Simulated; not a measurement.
{"formula": "Mn3PdPt12", "space_group": "P4/mmm", "property": "electric field gradients and quadrupole couplings", "method": {"name": "r²SCAN", "program": "dft", "known_error": "In our tests on 74 crystals, none a known magnet or with a U, 83 quadrupole couplings lay typically 10% from the measured ones, but small ones can be far off, and in four salts with nearly degenerate d orbitals Fe's Mössbauer splittings were mostly 1.6 to 3 times too large."}, "notes": ["Spin–orbit coupling is left out, which can move the gradients at and beside Pt. In our tests it moved some heavy elements' by next to nothing, and Bi's in Bi₂Se₃ by over half.", "The gradients are those of the magnetic state, whose order, uneven filling of the orbitals or slight distortion can give a site a gradient or an asymmetry that the structure's symmetry forbids.", "The remaining notes are on the crystal's structure and ground state.", "r²SCAN can give a metal moments that are too large, or that the real one lacks, and can choose the wrong order."], "caution": "Some of these results are doubtful; see the notes after them.", "structure": {"cell": {"a": 3.91, "c": 15.707}, "sites": [["Mn", "1a", 0, 0, 0], ["Mn", "2g", 0, 0, 0.2491], ["Pd", "1b", 0, 0, 0.5], ["Pt", "1c", 0.5, 0.5, 0], ["Pt", "1d", 0.5, 0.5, 0.5], ["Pt", "2h", 0.5, 0.5, 0.2488], ["Pt", "4i", 0, 0.5, 0.1245], ["Pt", "4i", 0, 0.5, 0.3723]], "relaxed_in": "r²SCAN", "starting_structure": "a calculated one from the Alexandria database"}, "values": {"sites": null}, "ground_state": {"method": "r²SCAN", "program": "dft", "energy_above_hull_meV_per_atom": 0, "magnetic_order": "antiferromagnetic"}, "notes_on_the_results": {"notes": ["The gradients are for atoms at rest. Vzz is the tensor's principal value of largest size, in 10²¹ V/m², and η its asymmetry. A site's number counts its element's sites in the structure's order. None is given as a value, since a gradient at Pt didn't settle.", "At Pt1, Vzz = −3.90 along c and η = 0. A coarser mesh of k-points changes it by 12%.", "The gradient at Pt2 didn't settle, since its Vzz of about +1.26 changes by 0.48 on a coarser mesh of k-points.", "At Pt3, Vzz = −5.05 along c and η = 0.", "At Pt4, Vzz = −4.67 at right angles to c and η = 0.26.", "The gradient at Pt5 didn't settle, since its Vzz of about −1.01 changes by 0.80 on a coarser mesh of k-points.", "By Löwdin's projections, Pt1's d orbitals hold 9.01 electrons, and dxy + dx²−y² − (dxz + dyz)/2 − dz² is +0.09, with z along the axis of Vzz; Pt3's d orbitals hold 9.00 electrons, and dxy + dx²−y² − (dxz + dyz)/2 − dz² is +0.10, with z along the axis of Vzz; Pt4's d orbitals hold 9.01 electrons, and dxy + dx²−y² − (dxz + dyz)/2 − dz² is +0.10, with z along the axis of Vzz. These counts move charge from anions to cations, so they compare only between sites with like neighbours, and to about 0.03 electron. A positive imbalance makes Vzz more positive, but uneven p orbitals, which aren't counted, often outweigh it.", "Vzz at other sites: Mn1 +0.01, Mn2 −0.27, Pd −2.01.", "At another element's site that isn't called unsure, a coarser mesh of k-points may change the gradient by up to a quarter, or by 0.04 × 10²¹ V/m² where it is small."]}, "run_times": {"this_property": ["r²SCAN single point with electric field gradients, 2 runs (32 atoms, spin-polarised, 800 eV cutoff): 2.5 min (128 k-points) and 3.6 min (200 k-points) on 16 vCPUs (Intel Xeon).", "r²SCAN single point (32 atoms, 576 k-points, spin-polarised): 4.9 min on 16 vCPUs (Intel Xeon).", "Together these used 2.9 vCPU-hours."]}}